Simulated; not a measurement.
{"formula": "SnWF5", "space_group": "C2/c", "property": "refractive index and optical absorption", "method": {"name": "r²SCAN+U by independent particles, moved to HSE06's gap, without excitons, local fields, phonons or spin–orbit coupling", "program": "dft", "known_error": "We have no test on magnets, and in our tests on 54 other crystals with direct gaps over 1.2 eV, it missed the refractive index measured below the gap by 3% on average."}, "notes": ["In a magnet one shift for all transitions is crude, and those within an ion's own shell, which colour many such crystals, are missing. If p, d or f levels of W form a band edge, spin–orbit coupling mixes them, which can brighten a weak or forbidden transition, though not one that parity forbids, and can shrink the spread between polarisations.", "Spin–orbit coupling, which is left out, may change the gap and this spectrum.", "The onsets share the error of HSE06's gap. In our one test on a magnet of a 4d or 5d metal HSE06's gap was about 2 eV wider than the measured one, and in 44 magnetic insulators of 3d metals it missed by 0.7 eV on average.", "The remaining notes are on the crystal's structure and ground state.", "The gap in r²SCAN+U may be too narrow, but a U on Mo or W can also open a gap in a crystal that is really a metal.", "The magnetic orders were compared without spin–orbit coupling, which is strong on W, and can change which is lowest.", "r²SCAN+U can choose the wrong magnetic order, or give one to a crystal that really has none."], "caution": "The crystal's structure or ground state is in some doubt; see the notes after the results.", "structure": {"cell": {"a": 7.328, "b": 7.506, "c": 7.778, "beta": 97.89}, "sites": [["Sn", "4e", 0, 0.4608, 0.25], ["W", "4a", 0, 0, 0], ["F", "4e", 0, 0.8979, 0.25], ["F", "8f", 0.1036, 0.2346, 0.1218], ["F", "8f", 0.2745, 0.0698, 0.5091]], "relaxed_in": "r²SCAN+U (U = 3 eV on W)", "starting_structure": "a calculated one from the Alexandria database"}, "values": {"refractive_index_at_long_wavelengths": 1.79, "electronic_permittivity": 3.19, "refractive_index_at_589_nm": 1.84, "refractive_index_at_589_nm_by_polarisation": {"along b": 1.79, "nearly perpendicular to the bc plane": 1.85, "at 3° from c": 1.87}, "birefringence_at_long_wavelengths": 0.063, "birefringence_at_589_nm": 0.078, "abbe_number": 20, "onset_of_direct_absorption_at_1_per_μm_eV": 3.43, "onset_above_band_gap_eV": 0.6, "onset_of_direct_absorption_at_10_per_μm_eV": 4.59, "direct_absorption_at_589_nm_per_μm": 0, "efficiency_of_an_ideal_solar_cell_0.5_μm_thick_by_direct_absorption_percent": 1.9}, "ground_state": {"method": "r²SCAN+U", "program": "dft", "energy_above_hull_meV_per_atom": 25, "magnetic_order": "antiferromagnetic"}, "notes_on_the_results": {"notes": ["Every transition is moved down by 0.26 eV, which makes the least direct gap 2.86 eV, as in HSE06. The band gap in HSE06 is 2.83 eV, and without phonons nothing is absorbed between the two.", "The transition across r²SCAN+U's least direct gap is forbidden or nearly so: its Kane energy 2|p|²/m is under 0.01 eV. The first transition at that point whose mean Kane energy is 1 eV or more lies 1.65 eV higher.", "Direct absorption that is under 1 per μm, but can still matter in a thick piece, begins at the least direct gap of 2.86 eV.", "Some polarisation reaches 1 per μm at 3.27 eV, and at 3.72 eV all of them do, a spread of 0.45 eV. The first polarisation lies along a and the last along b, 90° apart.", "Up to 10 eV, the mean ε₂, smoothed, has peaks of 0.56 at 3.9 eV, 3.3 at 5.2 eV and 3.3 at 6.3 eV.", "Sunlight (AM1.5G) offers 2.9 mA/cm² above the band gap of 2.83 eV, of which a film 500 nm thick on a mirror, with no reflection at its front, absorbs 0.8. With only the radiative loss of a perfect absorber with that gap, a film's efficiency would be 1.9%.", "The remaining notes are on the crystal's structure and ground state.", "The crystal's relaxation moved far from the starting structure.", "The lowest calculated mixture of competing phases rests on the fitted energy of W, with which that metal's compounds are usually off by 0.1 eV for each of its atoms, and seldom by over 0.3. Alloys and other metal-rich compounds of W are left out in r²SCAN+U, and one of them might lower the mixture."]}, "run_times": {"this_property": ["HSE06 single point with band energies (28 atoms, 18 k-points, bands at 6 k-points, spin-polarised): 95 s on 16 vCPUs (AMD EPYC).", "PBEsol+U single point (28 atoms, 8 k-points, spin-polarised): 13 s on 4 vCPUs (AMD EPYC).", "HSE06 single point (28 atoms, 18 k-points, spin-polarised): 3.0 min on 16 vCPUs (AMD EPYC).", "r²SCAN+U single point with independent-particle optics, 2 runs (28 atoms, 90 k-points, spin-polarised): 38 s (1 k-point for the optics, 66 empty bands) and 32 min (109 empty bands) on 16 vCPUs (AMD EPYC).", "Together these used 9.9 vCPU-hours."]}}